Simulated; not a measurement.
{"formula": "Cs2Y2UTe6", "space_group": "C2/m", "property": "magnetic ground state among collinear orders", "method": {"name": "r²SCAN+rVV10", "program": "dft", "known_error": "On compounds of Ce, Yb and the actinides in our tests, it told rightly whether a magnet has a net moment or is an antiferromagnet in 29 of 41, and gave moments to 30 of 43 that have no magnetic order. Its competing phases and elements may have used any of our builds. Put on one zero, their energies agreed within 0.13 meV per atom in nine of ten, but about one magnetic run in fifty ended in another state."}, "notes": ["The moments are spins alone, and a site's is that within a sphere whose radius is about 0.4 of its atom's shortest bond.", "A label such as Te1 counts that element's sites, in the structure's order.", "The values with spin–orbit coupling rest on a further run, with no atom moved and the spins started along c. All the others leave it out. A small change in an actinide's spin doesn't show that the coupling matters little.", "A partly filled 5f shell has several states in r²SCAN, and a calculation can end in one that is up to 0.1 eV per atom above the lowest, with another gap and another ranking of the magnetic orders.", "The moments on uranium are the spins alone, without the orbital moment, which opposes the spin and is usually as large or larger. The real moments on uranium, and their order, may be quite different, or they may vanish.", "With moments on an open 5f shell, the gap in r²SCAN+rVV10 was typically one to two thirds of HSE06's in our tests, both without spin–orbit coupling, which may narrow them.", "With spin–orbit coupling a gap in r²SCAN+rVV10 is usually too narrow, so it needn't be nearer the real one than the gap without.", "The nearest spins form triangles, whose three spins can't all be opposed. So a non-collinear order, which this search leaves out, may be lower."], "caution": "Some of these results are doubtful; see the notes after them.", "structure": {"cell": {"a": 7.636, "b": 13.242, "c": 9.448, "beta": 105.78}, "sites": [["Cs", "4g", 0, 0.1668, 0], ["Y", "4h", 0, 0.3324, 0.5], ["U", "2c", 0, 0, 0.5], ["Te", "4i", 0.2692, 0, 0.309], ["Te", "8j", 0.2318, 0.1645, 0.6922]], "relaxed_in": "r²SCAN+rVV10", "starting_structure": "a calculated one from the Alexandria database"}, "values": {"magnetic_order": "antiferromagnetic", "kind_of_order_is_decided_in_this_method": true, "net_moment_μB_per_formula_unit": 0.0, "site_moments_μB": {"U": [2.16, -2.16], "Te1": [0.03, -0.03]}, "with_spin_orbit": {"sizes_of_spin_moments_μB": {"U": 2.02}}, "without_it_on_the_same_k_points": {"sizes_of_spin_moments_μB": {"U": 2.16}}, "list_of_orders": [{"order": "the ground state's order (spins opposed in 2/3 of the U–U pairs at 7.64 Å and all at 9.45 Å)", "energy_meV_per_magnetic_atom": -4.1}, {"order": "spins opposed in 2/3 of the U–U pairs at 7.64 Å and none at 9.45 Å", "energy_meV_per_magnetic_atom": -4.1}, {"order": "parallel spins", "energy_meV_per_magnetic_atom": 0}, {"order": "spins opposed in none of the U–U pairs at 7.64 Å and all at 9.45 Å", "energy_meV_per_magnetic_atom": 0.0}]}, "ground_state": {"method": "r²SCAN+rVV10", "program": "dft", "energy_above_hull_meV_per_atom": 25}, "notes_on_the_results": {"notes": ["By their coarse meshes of k-points, the list's energies can be several meV off.", "Spins are opposed in 2/3 of the U–U pairs at 7.64 Å and in all at 9.45 Å. The spins form alternating (1 1 −1) layers, 6.0 Å apart. With its spins parallel, the net moment is 2.00 μB per formula unit, which counts the spin outside the spheres too.", "This is the lowest state found from seven collinear starts. The list's distances and energies, per U, are from rougher runs with fewer k-points, on the structure relaxed from parallel spins. With the full k-points, and relaxed only where that promised a gain, this state lies 4.1 meV per U below parallel spins. Relaxing this order promised next to no gain, so its structure is the one to which the parallel start relaxed. The list leaves out the state without moments, which lies at +1203.", "The ground state's band edges weren't searched for again with spin–orbit coupling, so its gap with that may be too wide."]}}